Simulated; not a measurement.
{"formula": "KCoZrS3", "space_group": "P2_1/m", "property": "refractive index and optical absorption", "method": {"name": "r²SCAN by independent particles, moved to HSE06's gap, without excitons, local fields, phonons or spin–orbit coupling", "program": "dft", "known_error": "We have no test on magnets, and in our tests on 54 other crystals with direct gaps over 1.2 eV, it missed the refractive index measured below the gap by 3% on average."}, "notes": ["In a magnet one shift for all transitions is crude, and those within an ion's own shell, which colour many such crystals, are missing.", "HSE06 can open a false gap in a magnetic chalcogenide, pnictide or intermetallic compound of V, Cr, Fe, Co or Ni that is really a metal, or make a real gap far too wide: in one of our tests three times the measured one.", "The onsets share the error of HSE06's gap. In our tests on 44 magnetic insulators of 3d metals, HSE06 missed the measured gap, mostly an edge of absorption, by 0.7 eV on average, and was usually too wide.", "Coordinates of k are in the reciprocal axes of the conventional cell.", "The remaining notes are on the crystal's structure and ground state.", "r²SCAN's large moments can open a gap in a chalcogenide or pnictide of Fe, Co or Ni that is really a metal, as FeSe is, though a real gap may also be over twice as wide.", "r²SCAN can choose the wrong magnetic order, or give one to a crystal that really has none."], "caution": "Some of these results are doubtful; see the notes after them.", "values": {"refractive_index_at_long_wavelengths": 2.73, "electronic_permittivity": 7.43, "refractive_index_at_589_nm": 2.88, "refractive_index_at_589_nm_by_polarisation": {"at 25° from a": 2.44, "at 47° from c": 3.04, "along b": 3.13}, "birefringence_at_long_wavelengths": 0.737, "birefringence_at_589_nm": 0.692, "abbe_number": null, "onset_of_direct_absorption_at_1_per_μm_eV": 1.17, "onset_above_band_gap_eV": 0.12, "onset_of_direct_absorption_at_10_per_μm_eV": 1.83, "direct_absorption_at_589_nm_per_μm": 6.2, "efficiency_of_an_ideal_solar_cell_0.5_μm_thick_by_direct_absorption_percent": 28.3}, "structure": {"cell": {"a": 8.527, "b": 3.707, "c": 9.134, "beta": 111.44}, "sites": [["K", "2e", 0.2213, 0.25, 0.2454], ["Co", "2e", 0.0808, 0.25, 0.6048], ["Zr", "2e", 0.6871, 0.25, 0.1642], ["S", "2e", 0.1166, 0.25, 0.864], ["S", "2e", 0.5338, 0.25, 0.8519], ["S", "2e", 0.7898, 0.25, 0.4613]], "relaxed_in": "r²SCAN", "starting_structure": "a calculated one from the Alexandria database"}, "ground_state": {"method": "r²SCAN", "program": "dft", "energy_above_hull_meV_per_atom": 0, "magnetic_order": "antiferromagnetic"}, "notes_on_the_results": {"notes": ["Every transition is moved up by 0.54 eV, which makes the least direct gap 1.16 eV, as in HSE06. The band gap in HSE06 is 1.04 eV, and without phonons nothing is absorbed between the two.", "The transition across r²SCAN's least direct gap, at the zone-boundary point k = (0, 0, 0.5), is weak: its Kane energy 2|p|²/m is 0.12 eV, as a mean over polarisations. The first transition at that point whose mean Kane energy is 1 eV or more lies 1.89 eV higher.", "Some polarisation reaches 1 per μm at 1.16 eV, and at 1.83 eV all of them do, a spread of 0.67 eV. The first polarisation lies at 55° from c and the last at 33° from c, 89° apart.", "Up to 8 eV, the mean ε₂, smoothed by 0.1 eV, has peaks of 2.9 at 1.9 eV, 6.0 at 2.6 eV, 6.1 at 3.7 eV and 7.0 at 6.5 eV.", "Light of 589 nm lies above the direct gap, so the index there is the real part of a complex one, which we haven't tested and which can change fast with the wavelength. The mean index rises by 0.1526 from 656 to 486 nm, for an Abbe number of 12.4, which doesn't count, since the crystal absorbs at or near those wavelengths.", "Sunlight (AM1.5G) offers 46.0 mA/cm² above the band gap of 1.04 eV, of which a film 500 nm thick on a mirror, with no reflection at its front, absorbs 41.0 by direct transitions. With only the radiative loss of a perfect absorber with that gap, a film's efficiency would be 28.3%.", "The remaining notes are on the crystal's structure and ground state.", "Against the structure on which the magnetic orders were first compared, the lowest one's relaxation shifts atoms by up to 0.09 Å."]}, "run_times": {"this_property": ["HSE06 single point with band energies, 2 runs (12 atoms, 36 k-points, bands at 6 k-points, spin-polarised): 41 s to 1.9 min each on 16 vCPUs.", "PBEsol+U single point, 2 runs (12 atoms, 12 k-points, spin-polarised): 13 to 14 s each on 4 vCPUs (Intel Xeon).", "PBEsol+U search for the lowest filling of the orbitals (12 atoms, 12 k-points, spin-polarised, light settings): 55 s on 4 vCPUs (Intel Xeon).", "r²SCAN single point with independent-particle optics (12 atoms, 144 k-points, 72-point k-mesh for the optics, 127 bands, k·p interpolation between the k-points, spin-polarised): 1.8 min on 16 vCPUs (Intel Xeon).", "r²SCAN single point with independent-particle optics (12 atoms, 144 k-points, 1 k-point for the optics, 38 empty bands, spin-polarised): 89 s on 16 vCPUs (Intel Xeon).", "Together these used 1.7 vCPU-hours."]}}